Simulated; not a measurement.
{"formula": "Rb2Na3CuAs2", "space_group": "P6_3/mmc", "property": "refractive index and optical absorption", "method": {"name": "r²SCAN+rVV10 by independent particles, moved to HSE06's gap, without excitons, local fields, phonons or spin–orbit coupling", "program": "dft", "known_error": "In our tests on 54 crystals with direct gaps over 1.2 eV, it missed the refractive index measured below the gap by 3% on average, while Abbe numbers were about a quarter too high, and absorption near the edge was often only half the measured."}, "notes": ["The onsets share the error of HSE06's gap. In our tests on 80 compounds of Cu or Ag, HSE06 missed the measured gap by 0.35 eV on average, and was usually too narrow."], "caution": "Some of these results are doubtful; see the notes after them.", "values": {"refractive_index_at_long_wavelengths": 2.53, "electronic_permittivity": 6.47, "refractive_index_at_589_nm": 3.2, "refractive_index_at_589_nm_by_polarisation": {"across c": 2.68, "along c": 4.24}, "birefringence_at_long_wavelengths": 0.443, "birefringence_at_589_nm": 1.555, "abbe_number": null, "onset_of_direct_absorption_at_1_per_μm_eV": 1.47, "onset_above_band_gap_eV": 0.64, "onset_of_direct_absorption_at_10_per_μm_eV": 2.19, "direct_absorption_at_589_nm_per_μm": 7.1, "efficiency_of_an_ideal_solar_cell_0.5_μm_thick_by_direct_absorption_percent": 17.7}, "structure": {"cell": {"a": 5.208, "c": 19.663}, "sites": [["Rb", "4f", "1/3", "2/3", 0.0521], ["Na", "2c", "1/3", "2/3", 0.25], ["Na", "4e", 0, 0, 0.1609], ["Cu", "2d", "1/3", "2/3", 0.75], ["As", "4f", "1/3", "2/3", 0.6349]], "relaxed_in": "r²SCAN+rVV10", "starting_structure": "a calculated one, made by putting other elements into a structure from the Materials Project or the Crystallography Open Database and relaxing it with the learned potential PET-OMat"}, "ground_state": {"method": "r²SCAN+rVV10", "program": "dft", "energy_above_hull_meV_per_atom": 40, "magnetic_order": "none"}, "notes_on_the_results": {"notes": ["Every transition is moved up by 0.31 eV, which makes the least direct gap 0.83 eV, as in HSE06. That is also its band gap.", "The transition across r²SCAN+rVV10's least direct gap, at Γ, is forbidden or nearly so: its Kane energy 2|p|²/m is under 0.01 eV. The first transition at that point whose mean Kane energy is 1 eV or more lies 0.97 eV higher.", "Direct absorption that is under 1 per μm, but can still matter in a thick piece, begins at the least direct gap of 0.83 eV.", "Some polarisation reaches 1 per μm at 1.40 eV, and at 1.66 eV all of them do, a spread of 0.26 eV. By axis, it is first reached at 1.40 eV across c and 1.66 eV along c.", "Up to 8 eV, the mean ε₂, smoothed by 0.1 eV, has peaks of 7.0 at 2.4 eV, 9.6 at 3.8 eV and 8.4 at 4.8 eV.", "Light of 589 nm lies above the direct gap, so the index there is the real part of a complex one, which we haven't tested and which can change fast with the wavelength. The mean index doesn't rise from 656 nm to 486, where it is 3.06 and 2.87, so it has no Abbe number.", "The mean indices, the absorption, its onsets and the efficiency are from n and k averaged over the three principal polarisations, whose permittivities are the eigenvalues of the complex tensor. The electronic permittivity is the mean of those eigenvalues in the static limit, and so needn't be the mean index squared. At 589 nm the three polarisations have indices of 2.68, 2.68 and 4.24, and coefficients 4πk/λ of 9.2, 9.2 and 2.8 per μm. Where the polarisations differ much, a real film or powder can be far from their mean, depending on its grains' size and orientation.", "Sunlight (AM1.5G) offers 52.9 mA/cm² above the band gap of 0.83 eV, of which a film 500 nm thick on a mirror, with no reflection at its front, absorbs 36.0. With only the radiative loss of a perfect absorber with that gap, a film's efficiency would be 17.7%.", "Spin–orbit coupling, which is left out, narrows the band gap by 0.07 eV, and may move the onsets by as much.", "The remaining notes are on the crystal's structure and ground state.", "At its size, the gap in r²SCAN+rVV10 is typically 20 to 40% too narrow, by our tests, and can be under half the real one."]}, "run_times": {"this_property": ["HSE06 single point with band energies (16 atoms, 50 k-points, bands at 2 k-points): 59 s on 16 vCPUs (Intel Xeon).", "r²SCAN+rVV10 single point with independent-particle optics (16 atoms, 98 k-points, 176 bands, k·p interpolation between the k-points): 2.6 min on 4 vCPUs (Intel Xeon).", "r²SCAN+rVV10 single point with independent-particle optics (16 atoms, 98 k-points, 1 k-point for the optics, 26 empty bands): 78 s on 4 vCPUs (Intel Xeon).", "Together these used 31 vCPU-minutes."]}}